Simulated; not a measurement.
{"formula": "CuFeSe2", "space_group": "P-42m", "property": "lattice thermal conductivity", "of": {"temperature_K": 600}, "method": {"name": "the phonons' Boltzmann equation with three-phonon, four-phonon and isotope scattering but none by spins, and wave-like tunnelling between branches, on forces from r²SCAN", "program": "The DFT code, phono3py 4.13 and FourPhonon 1.3, with our own scripts for the force constants", "known_error": "In our tests near 300 K, some in PBEsol, crystals that were too anharmonic for this method or had imaginary modes came out at 0.3 to 4 times the measured value."}, "notes": ["The forces are those of the antiferromagnetic state that was calculated, at 0 K. Heat that the spins carry is left out, and so is their scattering of phonons. That scattering would lower the lattice's part, above all where the spins are disordered. In our test at 300 K, MnF₂, MnO and MnTe, and NiO and Fe₂O₃ with a U, came out at 0.7 to 1.4 times their measured conductivities, but Cr₂O₃ at 3.4 times.", "An element's sites are numbered in the order in which the structure lists them.", "Wavevectors q are in the reciprocal axes of the conventional cell.", "The remaining notes are on the crystal's structure and ground state.", "A real form can lie above another if it is made at high pressure or temperature. DFT can also misrank two forms, as r²SCAN puts rutile above anatase, and hcp Co above bcc.", "r²SCAN's large moments can open a gap in a chalcogenide or pnictide of Fe, Co or Ni that is really a metal, as FeSe is, though a real gap may also be over twice as wide.", "r²SCAN can choose the wrong magnetic order, or give one to a crystal that really has none."], "caution": "Some of these results are doubtful; see the notes after them.", "structure": {"cell": {"a": 5.53, "c": 5.45}, "sites": [["Cu", "1a", 0, 0, 0], ["Cu", "1c", 0, 0, 0.5], ["Fe", "2e", 0.5, 0, 0], ["Se", "4n", 0.2599, 0.2599, 0.2549]], "relaxed_in": "r²SCAN", "starting_structure": "a measured one from the Crystallography Open Database"}, "values": {"conductivity_W_per_m_K": null}, "ground_state": {"method": "r²SCAN", "program": "dft", "energy_above_hull_meV_per_atom": 25, "magnetic_order": "antiferromagnetic"}, "notes_on_the_results": {"notes": ["The conductivity isn't settled, since in displacements as large as thermal motion's at 600 K the cubic forces are 32.9% of the harmonic ones, and we trust force constants of the lattice at rest only up to 30%. The fitted force constants give no imaginary phonon.", "Its phonons' widths are on average 8.0% of their frequencies, where we trust this perturbation theory only up to 8%. Without four-phonon scattering, whose calculated rates are unsure once they are so high, the mean width would be 3.8%. The solution itself came to 1.42 W/(m K), as a mean over directions. That and the figures below may be far off, and count as no values. In our tests, crystals that were too anharmonic mostly came out at 0.4 to 0.9 times their measured conductivities, but CuI at 4 times. The force constants were fitted to the forces in 68 randomly displaced supercells, with Born charges found by perturbation theory with PBEsol+U, on the crystal as relaxed in that, with a U of 3.5 eV on Fe.", "By direction, the solution came to 1.60 W/(m K) in the plane of a and b, and 1.06 along c.", "The heat capacity is 1.96 MJ/(m³ K). In displacements as large as classical thermal motion's, the cubic forces are 33% of the harmonic ones. The strongest bonds set that figure, which says little of a loosely held atom. Over all the modes, most of which carry little heat, the phonons' widths are on average 8.0% of their frequencies, and would be 3.8% without four-phonon scattering. Four-phonon collisions make 26% of the scattering of those that carry the heat.", "Half of the heat is carried by phonons below 27 cm⁻¹, and nine tenths below 54, in a spectrum that reaches 265 and whose widest gap runs from 198 to 236. Half is carried by free paths of over 36 nm, in modes that hold 0.43% of the heat capacity. Half is carried by phonons that are faster than 1.9 km/s, and half by those that live longer than 18 ps. These medians follow whichever modes still carry the heat, so more scattering can raise them.", "By frequency, 29% of the heat is carried below 20 cm⁻¹, and from there, in steps of 10 cm⁻¹, the shares are 24, 24, 12, 4, 2 and 2%, with 4% above 80. By branch, counted from the lowest at each wavevector, the first 6 carry 27, 40, 25, 1, 1 and 1%, and the other 18 together 4%.", "These are the 8 modes with the largest shares of the heat on this mesh of 1,331 wavevectors, each with its number of equivalent wavevectors, its frequency, speed and lifetime, and their joint share: branch 3 at q = (1/11, 0, 0), ×4, 20 cm⁻¹, 3.5 km/s, 48 ps, 6.3%; branch 3 at q = (1/11, 0, 1/11), ×8, 27 cm⁻¹, 3.2 km/s, 26 ps, 4.9%; branch 1 at q = (1/11, 0, 0), ×4, 10 cm⁻¹, 2.0 km/s, 100 ps, 4.4%; branch 2 at q = (1/11, 0, 0), ×4, 12 cm⁻¹, 2.0 km/s, 82 ps, 3.4%; branch 2 at q = (1/11, 0, 1/11), ×8, 16 cm⁻¹, 2.0 km/s, 40 ps, 3.0%; branch 3 at q = (1/11, 1/11, 0), ×4, 28 cm⁻¹, 3.4 km/s, 28 ps, 2.9%; branch 2 at q = (2/11, 1/11, 1/11), ×16, 26 cm⁻¹, 1.9 km/s, 25 ps, 2.4%; branch 2 at q = (1/11, 1/11, 1/11), ×8, 18 cm⁻¹, 1.9 km/s, 43 ps, 2.4%. The modes nearest Γ also stand for the longer waves that the mesh misses, so their shares, and those of the lowest frequencies, depend on the mesh. The four-phonon rates are sampled at random, so the lifetime and share of a mode that is scattered mostly that way can be far off.", "It would be 38% higher without four-phonon scattering, the same with one isotope of each element, and the same by relaxation times. Tunnelling between modes gives 9% of it, or 0.12 W/(m K), which is left out of the shares of the heat above. Our own correction for the longest sound waves, which phono3py's mesh samples poorly, gives 14% of the conductivity. In grains of 100 nm, whose walls scatter every phonon, it is 0.98 W/(m K), or 69% as much. Of the heat in those grains, tunnelling aside, half is carried below 34 cm⁻¹ and nine tenths below 69, and the lowest three branches carry 89%. With the bulk crystal's tunnelling, the conductivity within such a grain is 1.09 W/(m K) along a, 1.09 along b and 0.75 along c. Tunnelling isn't calculated again for the mean values without four-phonon scattering, with one isotope of each element and in grains, but is held at 0.12 W/(m K).", "By the fitted force constants, the lowest optical mode at Γ is 72 cm⁻¹, moving the atoms mostly perpendicular to c, with 44% of its kinetic energy on Se, 37% on Cu (37% on Cu2) and 19% on Fe; and the lowest mode of the waves that double the cell, at Z, is 44 cm⁻¹, moving the atoms mostly perpendicular to c, with 55% of its kinetic energy on Se, 24% on Fe and 21% on Cu (14% on Cu1).", "At 600 K its phonons are strongly damped. Heat then also shifts their frequencies, which is left out, and can change the value by a third or more.", "A separate calculation of its harmonic spectrum, by frozen waves, found no imaginary mode at its own wavevectors.", "The remaining notes are on the crystal's structure and ground state.", "The crystal's relaxation began in space group P-42c with 16 atoms in the primitive cell, and ended within 0.03 Å of the higher symmetry of space group P-42m.", "The crystal lies 25 meV per atom above another structure of this formula, one from our own calculations in space group P-42m too but with its atoms arranged differently."]}, "run_times": {"this_property": ["Drawing of randomly displaced supercells: 1 s on 4 vCPUs (Intel Xeon).", "r²SCAN single point, 72 runs (spin-polarised): from 68 s (80 atoms, 2×2×2 k-mesh) to 4.8 min (80 atoms, 3×3×3 k-mesh) on 16 vCPUs (AMD EPYC), summing to 2.9 h.", "PBEsol+U single point, 6 runs (16 atoms, spin-polarised): from 14 s (16 k-points, light settings) to 75 s (128 k-points) on 4 vCPUs (AMD EPYC), summing to 3.0 min.", "PBEsol+U relaxation (16 atoms, 64 k-points, spin-polarised, 7 steps): 40 s on 16 vCPUs (AMD EPYC).", "PBEsol+U search for the lowest filling of the orbitals (16 atoms, 8 k-points, spin-polarised, light settings): 14 s on 4 vCPUs (AMD EPYC).", "PBEsol+U single point with band energies (16 atoms, 128 k-points, bands at 63 k-points, spin-polarised): 48 s on 16 vCPUs (AMD EPYC).", "PBEsol+U single point with band energies (16 atoms, 128 k-points, bands at 14 k-points, spin-polarised): 75 s on 4 vCPUs (AMD EPYC).", "PBEsol+U DFPT permittivity and Born charges with their ground state (16 atoms, 128 k-points, 400-point k-mesh for the field's response in a reduced basis, spin-polarised): 18 min on 32 vCPUs (AMD EPYC).", "phono3py and FourPhonon, phonon Boltzmann transport with three-phonon scattering and randomly sampled four-phonon processes, after a fit of force constants to given forces (8 atoms, 1,331 three-phonon q-points): 2.9 min on 16 vCPUs (Intel Xeon).", "Together these used 57 vCPU-hours."]}}